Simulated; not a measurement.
{"formula": "LaScIn6", "space_group": "P4/mmm", "property": "Bader charges", "method": {"name": "r²SCAN, with Bader's analysis of the density", "program": "our DFT code", "known_error": "In our tests on over 100 crystals, our DFT code's and VASP's mean charges of an element differed by 0.01 e in the median, and by about 0.3 e at most, in perchlorates, where our DFT code's match a calculation with all the electrons."}, "notes": ["A Bader charge is not an oxidation state: in a salt it's usually smaller, and in an alloy it also counts how the atoms share the space.", "Our own script averages the atoms' charges, and gives any maximum of the density on a bond between two like atoms of a non-metal or metalloid to those atoms.", "Electrons between the atoms, as in an electride, count as an atom's unless the density has a maximum there."], "structure": {"cell": {"a": 4.648, "c": 9.216}, "sites": [["La", "1a", 0, 0, 0], ["Sc", "1b", 0, 0, 0.5], ["In", "1c", 0.5, 0.5, 0], ["In", "1d", 0.5, 0.5, 0.5], ["In", "4i", 0, 0.5, 0.265]], "relaxed_in": "r²SCAN", "starting_structure": "a calculated one from the Alexandria database"}, "values": {"mean_charges_e": {"La": 1.21, "Sc": 1.37, "In": -0.43}, "mean_basin_volumes_Å3": {"La": 23.4, "Sc": 13.7, "In": 27.0}}, "ground_state": {"method": "r²SCAN", "program": "our DFT code", "energy_above_hull_meV_per_atom": 7, "magnetic_order": "none"}, "run_times": {"this_property": ["Our DFT code, r²SCAN single point with Bader charges (8 atoms, 432 k-points): 18 s on 4 vCPUs (AMD EPYC)."]}}